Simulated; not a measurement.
{"formula": "Cu3GaAl2Se6", "space_group": "C2", "property": "point defect", "of": {"defect": "Mg on Ga's site"}, "method": {"name": "HSE06 supercell at one k-point, with the atoms held where r²SCAN left them after a search in PBEsol, and corrected for its size", "program": "VASP 6.6.1, with our DFT code for the band gap and the permittivities, and pydefect 0.10.1 for the correction", "known_error": "Only two deep acceptors' levels were checked, which were 0.06 and 0.13 eV deeper than measured."}, "notes": ["Charges from +1 to −1 were calculated, in a supercell of 72 atoms whose images lie 11.1 Å apart. There, at one mean-value k-point, away from Γ, VASP relaxed six defect structures with PBEsol, and then, with r²SCAN, the best at each charge that the defect held. A relaxation stops, often at its first step in the second functional, once it is predicted to gain under 4 meV more in the first or 8 meV in the second, and that gain is counted. One that runs out of steps may have up to 50 meV left. The size correction (after Kumagai and Oba) uses a static permittivity of 9.6 to 10.1 by axis.", "Only the nearest neighbours are listed, so longer bonds may be left out.", "A shallow level's depth isn't the hybrid's own, since the model takes its mass and permittivity from the study in r²SCAN.", "The remaining notes are on the crystal's structure and ground state.", "r²SCAN puts Cu's and Ag's filled d levels too high, so such a compound's gap is typically 0.6 to 1.1 eV too narrow, and can close."], "caution": "Some of these results are doubtful; see the notes after them.", "values": {"host_band_gap_eV": 1.91, "stable_charges": [0, -1], "transition_levels": [{"charges": "0/-1", "above_valence_band_eV": 0.08, "below_conduction_band_eV": 1.83, "kind": "shallow acceptor"}]}, "structure": {"cell": {"a": 7.919, "b": 11.061, "c": 12.521, "beta": 108.43}, "sites": [["Cu", "2a", 0, 0, 0], ["Cu", "2b", 0, 0.2517, 0.5], ["Cu", "4c", 0.1665, 0.5008, 0.3336], ["Cu", "4c", 0.1666, 0.75, 0.8328], ["Ga", "4c", 0.1668, 0.2505, 0.8337], ["Al", "2a", 0, 0.5005, 0], ["Al", "2b", 0, 0.7507, 0.5], ["Al", "4c", 0.1669, 1.0006, 0.3334], ["Se", "4c", 0.0822, 0.6245, 0.1665], ["Se", "4c", 0.0814, 0.8758, 0.6656], ["Se", "4c", 0.0834, 0.3765, 0.6662], ["Se", "4c", 0.0845, 0.1244, 0.1669], ["Se", "4c", 0.25, 0.3762, 0.0013], ["Se", "4c", 0.2495, 0.626, 0.5011]], "relaxed_in": "r²SCAN", "starting_structure": "a guess, made by putting other elements into another crystal's structure, and relaxing or resizing it with learned potentials"}, "ground_state": {"method": "r²SCAN", "program": "our DFT code", "energy_above_hull_meV_per_atom": 1, "magnetic_order": "none"}, "notes_on_the_results": {"notes": ["VASP then ran HSE06 on two of the defect's structures and on the perfect cell, with the atoms held. Those are the states that were stable in r²SCAN or might become so, and the hybrid hasn't tested any other charge. The valence-band top is the perfect cell's highest level, moved by r²SCAN's step from its k-point to the true top, and the gap of 1.9 eV is HSE06's by our DFT code.", "As the Fermi level rises through the gap, the defect's charge goes from 0 to −1. (0/−1) is shallow: no deeper state of its hole was found, and a hydrogen-like model with a calculated band mass of 0.59 free-electron masses binds it by roughly 0.084 eV. No positive state was found to be stable in the gap.", "Counting from the valence-band top, the study from r²SCAN's energies, in the same gap, has (0/−1) shallow, about 0.084 eV from the valence-band top by a hydrogen-like model.", "At a charge of −1, it has 4 Se at 2.52 Å, where Ga had 4 Se at 2.43 Å.", "In HSE06 some of the charge is in a band at a charge of 0, so that state is left out.", "These further numbers aren't settled. A state at a charge of 0 isn't counted, since some of the charge is in a band. If it is counted, then by HSE06's own states, at 0 and −1, (0/−1) lies 0.17 eV above the valence-band top. The energy of so spread a hole depends on the cell. At its one k-point, the perfect crystal's highest filled level lies 0.11 eV below the valence-band top, and the hole gains up to 0.08 eV by exchange with itself."]}, "run_times": {"this_property": ["Our DFT code, r²SCAN single point (24 atoms, 24 k-points): 23 s on 4 vCPUs (AMD EPYC).", "Our DFT code, HSE06 single point with band energies (24 atoms, 45 k-points, bands at 1 k-point): 8.0 min on 32 vCPUs (AMD EPYC).", "Our DFT code, r²SCAN single point with band energies (24 atoms, 45 k-points, bands at 4 k-points): 18 s on 16 vCPUs (AMD EPYC).", "Our DFT code, r²SCAN DFPT Γ-point phonons, permittivity and Born charges with their ground state (24 atoms, 45 k-points, 192-point k-mesh for the density and further k-points of its own for the field's response): 12 min on 16 vCPUs (AMD EPYC).", "pydefect, finite-size charge corrections, 6 runs: 3 to 4 s each on 4 vCPUs, summing to 23 s.", "Its runs, timed or not, include those on the perfect crystal, and the semilocal search for the defect's structures."]}}